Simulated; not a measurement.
{"formula": "Zr2S3", "space_group": "C2/m", "property": "plasma frequency and Fermi velocity", "method": {"name": "r²SCAN", "program": "The DFT code and BoltzTraP2 26.3.1", "known_error": "In our tests on 28 metals, its plasma frequencies missed the measured ones by 13% in the median and were mostly too high, most of all in the magnets Fe and FeSn, at 1.7 and 2.6 times the measured."}, "notes": ["BoltzTraP2 interpolated the bands from 831 irreducible k-points. The sums over the Fermi surface are at 300 K, without spin–orbit coupling. The plasma frequency is Drude's, unscreened. All electrons are taken to have one mean free path λ, which isn't calculated. Correlations that make electrons heavier are left out."], "caution": "The crystal's structure or ground state is in some doubt; see the notes after the results.", "structure": {"cell": {"a": 6.296, "b": 10.891, "c": 6.34, "beta": 109.24}, "sites": [["Zr", "2a", 0, 0, 0], ["Zr", "2d", 0, 0.5, 0.5], ["Zr", "4g", 0, 0.3246, 0], ["S", "4i", 0.2506, 0, 0.7536], ["S", "8j", 0.2488, 0.3318, 0.7396]], "relaxed_in": "r²SCAN", "starting_structure": "a calculated one, made by putting other elements into a structure from the Materials Project or the Crystallography Open Database and relaxing it with the learned potential PET-OMat"}, "values": {"plasma_frequency_eV": 3.86, "rms_fermi_velocity_1e5_m_per_s": 4.99, "resistivity_times_mean_free_path_1e-16_ohm_m2": 17.7, "lowest_plasma_frequency_eV": 3.02, "highest_plasma_frequency_eV": 4.34, "resistivity_times_mean_free_path_along_best_axis_1e-16_ohm_m2": 14.5, "resistivity_times_mean_free_path_along_worst_axis_1e-16_ohm_m2": 24.6}, "ground_state": {"method": "r²SCAN", "program": "dft", "energy_above_hull_meV_per_atom": 0, "magnetic_order": "none"}, "notes_on_the_results": {"notes": ["The plasma frequency is 4.34 eV at 25° from the normal to the bc plane, 4.09 along b and 3.02 at 25° from c, with a root mean square of 3.86.", "The resistivity times λ is 14.5 × 10⁻¹⁶ Ω m² at 26° from the normal to the bc plane, 16.7 along b and 24.6 at 26° from c, with a harmonic mean of 17.7.", "The remaining notes are on the crystal's structure and ground state.", "Learned potentials relaxed some other structures of this formula and put them higher, and DFT didn't calculate them, so one may still be lower."]}, "run_times": {"this_property": ["r²SCAN single point with band energies, 5 runs (10 atoms, 240 k-points): from 9 s (bands at 129 k-points) to 26 s (bands at 831 k-points) on 16 vCPUs (AMD EPYC), summing to 71 s.", "BoltzTraP2, band interpolation and Boltzmann transport, 3 runs (10 atoms, 4 bands): from 3 s (129 irreducible k-points) to 4 s (831 irreducible k-points) on 4 vCPUs (Intel Xeon), summing to 10 s.", "Together these used 20 vCPU-minutes."]}}